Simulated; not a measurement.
{"formula": "RbK2PtO2", "space_group": "Pnnm", "property": "effective masses", "method": {"name": "r²SCAN without spin–orbit coupling or phonons, as the bare bands' conductivity masses, averaged over each edge's carriers at 300 K", "program": "The DFT code and BoltzTraP2 26.3.1"}, "notes": ["A carrier's mass is the harmonic mean over directions.", "The distance to the next band is the least at one k-point, among the states within 0.1 eV of the edge.", "A density-of-states mass is that of one band with both spins which would hold as many carriers.", "Spin–orbit coupling on its heavy atoms can change the masses markedly.", "The moments are held in their order, which a real crystal may have lost at 300 K. Another order, even of nearly the same energy, can halve or double a heavy mass.", "Coordinates of k are in the reciprocal axes of the conventional cell.", "The remaining notes are on the crystal's structure and ground state.", "The magnetic orders were compared without spin–orbit coupling, which is strong on Pt, and can change which is lowest.", "r²SCAN can choose the wrong magnetic order, or give one to a crystal that really has none."], "caution": "Some of these results are doubtful; see the notes after them.", "structure": {"cell": {"a": 5.863, "b": 10.538, "c": 4.503}, "sites": [["Rb", "2a", 0, 0, 0], ["K", "4g", 0.4113, 0.2267, 0], ["Pt", "2c", 0, 0.5, 0], ["O", "4g", 0.2428, 0.6249, 0]], "relaxed_in": "r²SCAN", "starting_structure": "a calculated one from the Alexandria database"}, "values": {"electron_mass_mₑ": 12, "electron_masses_by_direction_mₑ": {"along c": 9.1, "along a": 11, "along b": 19}, "electron_density_of_states_mass_mₑ": 5.7, "effective_density_of_conduction_states_at_300_K_per_cm3": 3.4e+20, "conduction_bottom_at": "Γ", "distance_to_the_next_conduction_band_of_its_spin_eV": 0.0, "distance_to_the_conduction_bottom_of_the_other_spin_eV": 1.36, "hole_mass_mₑ": 10, "hole_masses_by_direction_mₑ": {"along b": 9.0, "along a": 11, "along c": 11}, "hole_density_of_states_mass_mₑ": 9.0, "effective_density_of_valence_states_at_300_K_per_cm3": 6.7e+20, "valence_top_at": "near k = (0.33, 0, 0)", "distance_to_the_next_valence_band_of_its_spin_eV": 0.0, "distance_to_the_valence_top_of_the_other_spin_eV": 0.26}, "ground_state": {"method": "r²SCAN", "program": "dft", "energy_above_hull_meV_per_atom": 0, "magnetic_order": "ferromagnetic", "kind_of_order_is_decided_in_this_method": false}, "notes_on_the_results": {"notes": ["The gap of these bands, 0.29 eV, is well under HSE06's, 1.64, but HSE06 can overstate the gaps of such compounds, so either may be the nearer.", "The real crystal may be a metal, without these band edges.", "The remaining notes are on the crystal's structure and ground state.", "The magnetic order is undecided, since the lowest states are too close to rank with confidence.", "The gap depends on the order: in r²SCAN and on the same k-points, another state, with opposed spins and no net moment, has a gap that is 0.11 eV wider.", "Without a U, the gap in r²SCAN of a compound with moments on an open d shell can be several times too narrow."], "on_the_method": {"known_error": "We have no test on magnets or on bands as narrow as its electrons' and holes', whose masses depend strongly on the functional, and whose real carriers often hop as small polarons."}}, "run_times": {"this_property": ["r²SCAN single point with band energies, 5 runs (12 atoms, 144 k-points, spin-polarised): from 9 s (bands at 48 k-points) to 55 s (bands at 320 k-points) on 16 vCPUs, summing to 2.1 min.", "BoltzTraP2, band interpolation and Boltzmann transport (12 atoms, 6 bands, 307 irreducible k-points): 4 s on 4 vCPUs (AMD EPYC).", "Together these used 34 vCPU-minutes."]}}